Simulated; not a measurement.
{"formula": "ZrO2", "space_group": "Pca2_1", "property": "point defect", "of": {"defect": "Sn on Zr's site"}, "method": {"name": "HSE06 supercell at one k-point, with the atoms relaxed from where r²SCAN left them after a search in PBEsol, and corrected for its size, with r²SCAN's changes of energy in a larger supercell of 192 atoms", "program": "VASP 6.6.1, with our DFT code for the band gap and the permittivities, and pydefect 0.10.1 for the correction", "known_error": "This sort of defect wasn't checked systematically, but donors' levels deeper than 0.1 eV were 0.3 eV from measured ones on average, and anion vacancies' 0.5 eV; those tests had no larger supercell and no relaxation in the hybrid. This method failed a later check on impurities of many sorts, though it would have passed without the cases in Ge. It missed 11 of 52 measured levels, and we allowed at most a fifth. With each missed one put at a band edge, it was off by 17% of the gap on average, and a guess of mid-gap by 24%. That leaves out 54 more, which it hadn't settled or hadn't been run for. Of the 33 in hosts other than Ge it missed 2, and was off by 9%, against that guess's 24%."}, "notes": ["Charges from +2 to −2 were calculated, in a supercell of 96 atoms whose images lie 10.6 Å apart. There, at one mean-value k-point, away from Γ, VASP relaxed 45 defect structures with PBEsol, and then, with r²SCAN, the best at each charge that the defect held. A relaxation stops, often at its first step in the second functional, once it is predicted to gain under 4 meV more in the first or 8 meV in the second, and that gain is counted. One that runs out of steps may have up to 50 meV left. The size correction (after Kumagai and Oba) uses a static permittivity of 22 to 28 by axis.", "An electron that might trap itself beside it wasn't sought. This Sn has no valence electron left to give once the defect's charge is 0, so at +2 the further holes are on the host's atoms. Only the nearest neighbours are listed, so longer bonds may be left out.", "The remaining notes are on the crystal's structure and ground state.", "The gap in r²SCAN is typically 20 to 30% too narrow, by our tests."], "caution": "Some of these results are doubtful; see the notes after them.", "structure": {"cell": {"a": 5.287, "b": 5.073, "c": 5.098}, "sites": [["Zr", "4a", 0.0306, 0.2336, 0], ["O", "4a", 0.1342, 0.4323, 0.3582], ["O", "4a", 0.2294, 0.9637, 0.7512]], "relaxed_in": "r²SCAN", "starting_structure": "a calculated one from the Materials Project"}, "values": {"host_band_gap_eV": 5.51, "stable_charges": null, "transition_levels": [{"charges": "+2/0", "above_valence_band_eV": null, "below_conduction_band_eV": null}, {"charges": "0/-2", "above_valence_band_eV": 4.33, "below_conduction_band_eV": 1.18}]}, "ground_state": {"method": "r²SCAN", "program": "our DFT code", "energy_above_hull_meV_per_atom": 17, "magnetic_order": "none"}, "notes_on_the_results": {"notes": ["VASP then relaxed the perfect cell and five of the defect's structures in HSE06, on the same lattice. The perfect cell's atoms moved by up to 0.02 Å, which gained 0.04 eV, and the defect's structures were given the same moves beforehand. The valence-band top is the perfect cell's highest level, moved by r²SCAN's step from its k-point to the true top. The gap of 5.51 eV is HSE06's by our DFT code on r²SCAN's structure, plus the 0.01 eV by which relaxing widened it at the cell's k-point.", "The study in r²SCAN has these doubts. A hole traps itself beside it by 0.58 eV, and in the perfect crystal by 0.52 eV, so the defect hardly binds it, and the energy and levels at a charge of +1 aren't counted. Whether a charge more positive than 0 is stable isn't known, since that turns on an energy that this method can't give. The hybrid started only from its structures, so a level beside a charge of +1 isn't settled here either.", "With r²SCAN, VASP also relaxed the states that are stable or nearly so in a larger supercell, of 192 atoms whose images lie 14.4 Å apart, and corrected them likewise. That changed their energies by +0.01 eV at +2, +0.01 eV at +1, 0.00 eV at 0, −0.02 eV at −1 and −0.05 eV at −2. HSE06 wasn't run in that cell, and its energies at those charges are given the same changes.", "As the Fermi level rises through the gap, the defect's charge seems to go from +2 to 0, then −2. (+2/0) isn't settled, and came out 0.66 eV above the valence-band top and 4.84 eV below the conduction-band bottom. It takes more than one electron at once (negative U), and there the charge +1 lies 0.30 eV higher. (0/−2) lies 4.33 eV above the valence-band top and 1.18 eV below the conduction-band bottom. It takes more than one electron at once (negative U), and there the charge −1 lies 0.28 eV higher.", "Counting from the valence-band top, the study from r²SCAN's energies, in HSE06's gap of 5.50 eV on r²SCAN's structure, has (+2/+1) at 0.44 eV; (+1/0) at 0.58 eV; (0/−2) at 4.35 eV. That study's energy at a charge of +1 isn't plain r²SCAN's, whose self-interaction tends to spread a carrier. The trapped hole's energy is taken from its orbital, as calculated in the same structure without that carrier. Not all of that study's levels are settled.", "At a charge of 0, it has 7 O at 2.02 to 2.44 Å, where Zr had 7 O at 2.04 to 2.29 Å. At a charge of −2, it has 7 O at 2.19 to 2.60 Å, where Zr had 7 O at 2.04 to 2.29 Å. At a charge of +2, it has 6 O at 1.97 to 2.19 Å, where Zr had 7 O at 2.04 to 2.29 Å (of which 1 O is now 2.47 Å away), and lies 0.3 Å off the site, and one O atom has moved 1.1 Å off its site, and two O have formed a bond of 1.46 Å.", "The defect's own relaxation in HSE06 gained 0.06 eV at +2, 0.02 eV at +1, 0.02 eV at 0, 0.02 eV at −1 and 0.02 eV at −2. With self-interaction taken out, the study in r²SCAN traps a hole 0.58 eV from the valence-band top, at a charge of +1. Methods can differ by half an eV or more on such a carrier, even on one structure.", "The following capture's numbers are only for information, and aren't settled, since one of its two states isn't counted as stable. At a charge of −2 the defect can capture a hole from the valence-band top, which frees 4.05 eV. The atoms then move, by 1.9 amu^½ Å in mass-weighted distance, and give 1.19 eV to phonons, so the emission peaks at 2.86 eV. Of that relaxation, 0.30 eV is the correction for the cell's size, mostly for the ions' polarisation beyond it. The motion and its forces are only those within the cell. By the forces that set off that motion, the phonons' mean energy is 63 meV, and so the Huang–Rhys factor is 19. That makes the band 0.64 eV wide at half its height in the cold, and 0.70 eV at 300 K. The two states' parabolas cross 1.7 eV up, which is the classical barrier to capture without light. Any error in HSE06's gap passes into these energies. This capture is at the level (−1/−2), 4.05 eV above the valence-band top and 1.45 eV below the conduction-band bottom. That isn't among the levels above, since the state at a charge of −1 misses being stable by 0.28 eV where it comes nearest. In that state, with one unpaired electron and 48% of the atoms' spin on one Sn, it has 7 O at 2.11 to 2.55 Å, where Zr had 7 O at 2.04 to 2.29 Å.", "HSE06 often makes so wide a gap too narrow, by a few tenths of an eV or, in the widest, by over 2 eV, so levels may lie further from one edge or both than is given, and one just inside the true gap may be missed.", "This defect has no settled list of stable charges in HSE06, so the functionals aren't compared on those, or on whether it has donor or acceptor levels. The one level that can be compared is (0/−2): r²SCAN and HSE06 put it 79% and 79% of the way up their gaps, and differ by under 1% of the gap. Levels that aren't settled in HSE06 are left out of this comparison, and the functionals may differ more on those. These results aren't independent: the hybrid starts from r²SCAN's structures and spins and tries no other charge, and r²SCAN takes HSE06's band edges. The defect wasn't calculated in DD-RSH-CAM.", "Across a series of dopants on Zr's site in this crystal, r²SCAN, HSE06 and DD-RSH-CAM agree on the trend of the levels that all three give as values. Among 12 dopants, 24 pairs of those levels have the same charges and lie at least 5% of the gap apart in some functional, and all three put 24 of these pairs in the same order. That leaves out any level that one of them doesn't settle, on which they may agree less. On whether a dopant can turn positive, negative, both or neither anywhere in the gap, they agree for 9 of the 10 whose stable charges all three give.", "The remaining notes are on the crystal's structure and ground state.", "The crystal lies 17 meV per atom above another structure of this formula, a measured one (COD 2300296) in space group P2_1/c."]}, "run_times": {"this_property": ["Our DFT code, r²SCAN single point (12 atoms, 72 k-points): 4 s on 4 vCPUs (AMD EPYC).", "Our DFT code, HSE06 single point with band energies (12 atoms, 36 k-points, bands at 8 k-points): 55 s on 16 vCPUs (Intel Xeon).", "Our DFT code, r²SCAN single point with band energies (12 atoms, 128 k-points, bands at 4 k-points): 6 s on 4 vCPUs (AMD EPYC).", "Our DFT code, r²SCAN DFPT Γ-point phonons, permittivity and Born charges with their ground state (12 atoms, 72 k-points, further k-points of its own for the field's response): 13 s on 16 vCPUs (AMD EPYC).", "pydefect, finite-size charge corrections, 61 runs: 2 to 4 s each on 4 vCPUs, summing to 2.2 min.", "Its runs, timed or not, include those on the perfect crystal, and the semilocal search for the defect's structures."]}}